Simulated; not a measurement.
{"formula": "CsSCN", "space_group": "Pnma", "property": "sound speeds, the Debye temperature, and rough estimates of the thermal conductivity", "method": {"name": "Christoffel's equation for sound, starting from the crystal as relaxed in r²SCAN", "program": "dft", "run_in": "r²SCAN", "by_quantity": ["Debye temperature, longitudinal speed of sound, transverse speed of sound: r²SCAN, from the elastic constants"], "in_general": "The elastic constants, from strained cells in the ground state's own method, give the speeds and the Debye temperature. Cahill's model gives the conductivity of a glass, and Slack's formula a rough one for the crystal, with no scattering calculated and the anharmonicity guessed from Poisson's ratio. In our test on 51 measured crystals, with r²SCAN's elastic constants, Slack's was typically off by a factor of 2.6, either way. The ground state's own program gives the stresses. Our own scripts fit the elastic constants to them, and apply the published formulas."}, "caution": "Some of these results are doubtful; see the notes after them.", "structure": {"cell": {"a": 8.06, "b": 6.307, "c": 8.409}, "sites": [["Cs", "4c", 0.1768, 0.25, 0.1081], ["C", "4c", 0.1744, 0.25, 0.56], ["N", "4c", 0.2876, 0.25, 0.4711], ["S", "4c", 0.0213, 0.25, 0.6869]], "relaxed_in": "r²SCAN", "starting_structure": "a calculated one from the Materials Project"}, "values": {"longitudinal_sound_speed_of_a_polycrystal_in_km/s": 2.6, "shear_sound_speed_of_a_polycrystal_in_km/s": 1.3, "Debye_mean_of_the_sound_speeds_in_km/s": 1.42, "highest_sound_speed_in_any_direction_in_km/s": 3.1, "lowest_sound_speed_in_any_direction_in_km/s": 0.92, "acoustic_impedance_of_a_polycrystal_in_MRayl": 7.7, "Debye_temperature_from_the_elastic_constants_in_K": 141, "least_lattice_thermal_conductivity_at_300_K_by_Cahill's_model_in_W/(m_K)": 0.32, "lattice_thermal_conductivity_at_300_K_by_Slack's_formula_in_W/(m_K)": 0.2}, "notes_on_the_results": {"notes": ["Sound, from the elastic constants by the DFT code's r²SCAN: in a polycrystal 2.60 km/s lengthwise and 1.30 in shear, from a bulk modulus of 13.4 GPa, a shear modulus of 5.0 GPa and a density of 2.97 g/cm³. Its acoustic impedance is 7.7 MRayl.", "The three waves' speeds in km/s are 2.54, 1.70 and 1.06 along a; 2.77, 1.06 and 0.92 along b; 3.04, 1.70 and 0.92 along c. Over all directions they range from 0.92 to 3.10.", "Debye temperature: 141 K, from a mean speed of 1.42 km/s, which is over the single crystal's directions and weights the slowest waves most.", "Cahill's model gives 0.32 W/(m K) at 300 K for the conductivity that its lattice would have as a glass, which is roughly the least that it could have.", "Slack's formula gives 0.16 W/(m K) at 300 K, for 16 atoms in the primitive cell and a Grüneisen parameter of 2.00, which is only guessed from Poisson's ratio, 0.33. No scattering of phonons was calculated. That is under the value for a glass, so one of the two estimates has failed here."]}, "run_times": {"this_calculation": ["r²SCAN relaxation in a fixed cell for the elastic constants, 7 runs (16 atoms, 48 k-points): from 8 s (5 steps) to 15 s (4 steps) on 16 vCPUs, summing to 75 s."]}}